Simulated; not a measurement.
{"formula": "Zr6AuBi", "space_group": "I4/mmm", "property": "plasma frequency and Fermi velocity", "method": {"name": "r²SCAN", "program": "The DFT code and BoltzTraP2 26.3.1", "known_error": "In our tests on 28 metals, its plasma frequencies missed the measured ones by 13% in the median and were mostly too high, most of all in the magnets Fe and FeSn, at 1.7 and 2.6 times the measured."}, "notes": ["BoltzTraP2 interpolated the bands from 980 irreducible k-points. The sums over the Fermi surface are at 300 K, without spin–orbit coupling. The plasma frequency is Drude's, unscreened. All electrons are taken to have one mean free path λ, which isn't calculated. Correlations that make electrons heavier are left out.", "These are the figures of the magnetic order that is given, and can change much with that order.", "The remaining notes are on the crystal's structure and ground state.", "r²SCAN can give a metal moments that are too large, or that the real one lacks, and can choose the wrong order."], "caution": "The crystal's structure or ground state is in some doubt; see the notes after the results.", "structure": {"cell": {"a": 5.227, "c": 13.154}, "sites": [["Zr", "4e", 0, 0, 0.244], ["Zr", "8g", 0, 0.5, 0.1228], ["Au", "2a", 0, 0, 0], ["Bi", "2b", 0, 0, 0.5]], "relaxed_in": "r²SCAN", "starting_structure": "a calculated one from the Alexandria database"}, "values": {"plasma_frequency_eV": 2.23, "rms_fermi_velocity_1e5_m_per_s": 1.95, "resistivity_times_mean_free_path_1e-16_ohm_m2": 21.9, "lowest_plasma_frequency_eV": 2.17, "highest_plasma_frequency_eV": 2.34, "resistivity_times_mean_free_path_along_best_axis_1e-16_ohm_m2": 21.2, "resistivity_times_mean_free_path_along_worst_axis_1e-16_ohm_m2": 22.3}, "ground_state": {"method": "r²SCAN", "program": "dft", "energy_above_hull_meV_per_atom": 115, "magnetic_order": "antiferromagnetic"}, "notes_on_the_results": {"notes": ["The plasma frequency is 2.17 eV in the ab plane and 2.34 along c, with a root mean square of 2.23. On their own k-mesh, these sums have 1.13 states per eV and atom at the Fermi level.", "The resistivity times λ is 22.3 × 10⁻¹⁶ Ω m² in the ab plane and 21.2 along c, with a harmonic mean of 21.9.", "The remaining notes are on the crystal's structure and ground state.", "Another structure of this formula, one from Alexandria in space group Pm-3, lies 96 meV per atom below the crystal."]}, "run_times": {"this_property": ["r²SCAN single point with band energies, 10 runs (16 atoms, 256 k-points, spin-polarised): from 36 s (bands at 30 k-points) to 5.6 min (bands at 320 k-points) on 16 vCPUs, summing to 22 min.", "BoltzTraP2, band interpolation and Boltzmann transport, 5 runs (16 atoms, 34 bands): from 4 s (30 irreducible k-points) to 23 s (980 irreducible k-points) on 4 vCPUs (AMD EPYC), summing to 46 s.", "Together these used 6.0 vCPU-hours."]}}